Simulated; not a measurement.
{"formula": "Cs2KEuF6", "space_group": "P-1", "property": "magnetic ground state among collinear orders", "method": {"name": "r²SCAN", "program": "dft", "known_error": "On compounds whose moments are Eu's in our tests, it told rightly whether a magnet has a net moment or is an antiferromagnet in 40 of 65, gave a net moment to 25 of the 51 antiferromagnets, and gave moments to all 6 that have no magnetic order. Its competing phases and elements may have used any of our builds. Put on one zero, their energies agreed within 0.13 meV per atom in nine of ten, but about one magnetic run in fifty ended in another state."}, "notes": ["The moments are spins alone, and a site's is that within a sphere whose radius is about 0.4 of its atom's shortest bond.", "r²SCAN puts Eu's filled 4f levels too high, which narrows the gap of a compound of divalent Eu or closes it, and its volume can be 5% too small. It also binds trivalent Eu too weakly, by about 0.6 eV for each Eu atom beyond its usual error, in our test against measurement.", "Beside the open 4f shell of trivalent Ce, Eu or Yb, the gap in r²SCAN usually opens at the 4f levels, and was 4 to 8 times too narrow in our tests on five oxides."], "caution": "Some of these results are doubtful; see the notes after them.", "values": {"magnetic_order": "ferromagnetic", "kind_of_order_is_decided_in_this_method": false, "net_moment_μB_per_formula_unit": 6.0, "magnetisation_T": 0.32, "site_moments_μB": {"Eu": 5.87}}, "structure": {"cell": {"a": 6.727, "b": 6.672, "c": 6.766, "alpha": 120.16, "beta": 119.48, "gamma": 90.26}, "sites": [["Cs", "2i", 0.2527, 0.7442, 0.4982], ["K", "1a", 0, 0, 0], ["Eu", "1e", 0.5, 0.5, 0], ["F", "2i", 0.2108, 0.2998, 0.9714], ["F", "2i", 0.2948, 0.2831, 0.5377], ["F", "2i", 0.305, 0.767, -0.0115]], "relaxed_in": "r²SCAN", "starting_structure": "a guess, made by putting other elements into another crystal's structure, and relaxing or resizing it with learned potentials"}, "ground_state": {"method": "r²SCAN", "program": "dft", "energy_above_hull_meV_per_atom": 0}, "notes_on_the_results": {"notes": ["The lowest orders that were compared lie within 1 meV per magnetic atom of each other, so in this method the crystal would order only below about 10 K, if at all, unless other pairs of spins couple more strongly.", "Its Eu has a moment of about 6 μB, which marks it as trivalent, or nearly so. The real trivalent ion has no moment in its ground state, since its orbital moment, which is left out here, cancels its spin. r²SCAN also puts its one empty majority-spin 4f level at or just above the Fermi level, which closes any real gap or makes it far too narrow.", "The magnetic order is undecided, since the lowest states are too close to rank with confidence. One of them has opposed spins and no net moment, and the values are for another.", "This is the lowest state found from eight collinear starts. With the full k-points, and relaxed only where that promised a gain, the best other state, in which the share of Eu–Eu pairs that are opposed is all at 6.67 Å, half at 6.70 Å and all at 6.77 Å, lies within 0.1 meV per Eu of it."]}}